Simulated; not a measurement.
{"film": "amorphous Ga–Zn oxide (Ga:Zn = 1:2)", "defect": "one added H", "method": "Plane-wave PAW DFT in VASP 6.6.1, with the potentials In_d, Ga_d_GW, Zn, O and H, at 450 eV, in a periodic amorphous cell of about 72 metal atoms, made self-consistent at the one k-point (¼, ¼, ¼). Each run begins with a rough one in PBEsol, which in a charged cell gives a BRMIX warning, as it starts from neutral atoms. Every run is a single point at a structure that r²SCAN relaxed in our DFT code, in a cell that a learned potential had quenched. A defect's structure is a minimum from a search about one site. It needn't be the lowest there, nor its charge the stable one. The cell has one defect for about 100 O, and a uniform background cancels any charge. Its O are matched to the perfect film's by the least movement, which also names any vacant site, and a distance from the defect is from the nearest of that site and its H. r²SCAN and LAK are meta-GGAs, and HSE06 is a screened hybrid. A shift is a core electron's binding energy, as XPS sees it, less its element's mean in the perfect cell. An initial-state shift has no hole, and is that of the depth of r²SCAN's 1s level, for the metals too. A shift with the hole comes from the cost in total energy of taking an electron from one atom's O 1s, In 3d, Ga 2p or Zn 2p shell and out of the cell, while the valence electrons relax, without spin, and the atoms and the other core electrons are held. That cost less the 1s level's depth is set against its mean over eight O, or two atoms of that metal, drawn at random from the perfect cell, and the difference is added to the initial-state shift. A defect's cell is aligned with the perfect one on the levels of the half of the atoms that lie furthest from the defect. The atoms described are any hydroxyl's O, the nearest metal to any H on metal and, where electrons are trapped, the nearby metal or pair of metals whose spheres gain most s electrons in r²SCAN. Beside an H, those must also match the metals that hold the electrons in our DFT code. If that leaves no O or no metal, the most changed one is added, which is that within 4 Å whose 1s level the defect moves most, up or down. In, Ga and Zn count as bonded to O within 2.65, 2.35 and 2.5 Å, and to H within 2.45, 2.2 and 2.25, and H to O within 1.3.", "film's_making": "The film is modelled by 7 cubic, periodic and stoichiometric cells of 156 atoms, with no surface and no hydrogen of their own. A learned potential cooled each from a melt, at 30 K/ps from 1,900 to 700 K, at no pressure. Most compositions were cooled more slowly, but those like this one then tend to crystallise. 1 more of this film's cells was dropped for beginning to crystallise. r²SCAN relaxed the cells to zero pressure, though a cube keeps a shear stress of about 1 GPa, and aged them: it put a vacancy (neutral, and +2) or a proton at each O, or a hydride beside each metal atom, relaxed, undid that and relaxed again, and kept any form that was over 0.04 eV lower with no O–O or metal–metal bond. A wider search can still find lower ones. A sputtered or ALD film isn't made so, and its structure may differ.", "known_errors": "An initial-state shift can have the wrong sign beside a defect: in our first 450 or so defects, r²SCAN's hole added 0.4 to 1.0 eV at a hydroxyl, and took 0.3 to 1.0 eV from a metal with trapped electrons, 0.2 ± 0.1 from a hydride's metal and 0.1 ± 0.2 from an O beside a vacancy. Beside a charged defect that was alone, with no free carriers, the shifts would be roughly 0.2 eV higher for each positive charge and lower for each negative one, which can be 100% of them, and that isn't added. The few drawn atoms leave the zero of the shifts with a hole unsure by about 0.04 eV, or 8% of a shift of 0.5 eV. In five defects' cells, a cutoff of 600 eV or four k-points moved r²SCAN's shifts by at most 0.01 eV, or 2% of their mean size. Between gases, such shifts were within about 5% of those of PySCF with all electrons, though each metal had only two or three gases. No larger cell was tried, and no second code has repeated a film.", "lab_check": "Against hydroxyls' measured O 1s shifts in eight crystalline hydroxides and oxyhydroxides, r²SCAN's were 14% (0.16 eV) off on average, mostly too small, which passes our bar of 25%. LAK's and HSE06's were 12% off. In amorphous InGaZnO₄, ZnGa₂O₄ and ZnAl₂O₄, seven separations of O 1s from a metal's line, less the same in that metal's own oxide, were 92% (0.23 eV) off in r²SCAN, which misses that bar, though the sources themselves scatter by 0.1 to 0.3 eV. The shifts of metal–metal bonds in GaSe and InSe had the right sign and were 33% too small, but are too few for a test. No shift at a vacancy or a hydride was checked.", "series": "XPS shifts: added H atoms in amorphous Ga–Zn oxide (Ga:Zn = 1:2)", "cell": {"name": "cell 6, site 73", "atoms_with_no_defect": "Ga24 Zn48 O84", "side_Å": 12.54, "film's_density_g/cm³": 5.14}, "charge": "−1", "hydrogen_is": "a hydroxyl", "atoms_within_4_Å_of_the_defect_or_described_below,_by_their_numbers_in_this_cell,_xyz_in_Å": "H 156: 0.00 0.00 0.00; O 148: 0.19 0.79 0.55; O 117: 1.45 -1.66 0.69; Ga 17: -0.17 2.28 -0.60; Zn 58: 2.06 0.05 1.32; Zn 45: -0.59 0.42 2.42; Zn 33: -2.31 0.03 -1.09; Zn 42: -0.13 -2.73 0.11; Zn 29: -0.83 -1.16 -2.51; O 106: -1.72 1.93 -1.47; O 91: -1.24 -1.38 2.52; O 132: -3.10 0.08 0.70; O 73: 1.20 2.73 -1.69; O 98: 1.32 0.68 3.13; O 103: -2.03 -2.92 0.04; Zn 38: -2.86 -1.76 1.34; O 139: -0.43 3.63 0.61; O 122: 3.61 0.79 0.63; Ga 3: 2.66 -2.82 -0.11; O 125: -1.87 1.81 2.97", "about_this_form": ["A wider search in r²SCAN has since found a lower form at this site and charge.", "Its H is bonded as at charge +1, and metals nearby trap the two further electrons. Except in Ga-rich films with no In, such forms nearly always lie over their site's form at +1 in HSE06, even with the Fermi level at the conduction edge."], "atoms": [{"line": "O 1s of atom 148", "is": "a hydroxyl's O", "neighbours_(and_how_many_O_each_metal_has)": "Ga at 1.91 Å (4 O), Zn at 2.06 Å (4 O), Zn at 2.15 Å (4 O); H at 0.980 Å", "from_the_defect_Å": 0.98, "in_the_perfect_film": "Ga at 1.80 Å (4 O), Zn at 1.92 Å (4 O), Zn at 1.95 Å (4 O)", "moved_from_there_Å": 0.26, "initial-state_shift_in_r²SCAN_eV": 1.38, "of_which_the_change_from_the_perfect_film_eV": 1.99, "shift_with_the_hole_eV": {"r²SCAN": 1.87, "LAK": 1.96, "HSE06": 1.87}}, {"line": "Zn 2p of atom 29", "is": "a metal with a share of the trapped electrons", "neighbours": "O at 1.94 and 1.97 Å; nearest metal Zn at 2.37 Å", "from_the_defect_Å": 2.89, "in_the_perfect_film": "O at 1.93, 1.98, 2.07 and 2.08 Å; nearest metal Zn at 2.81 Å", "moved_from_there_Å": 1.32, "s_electrons_gained_in_r²SCAN": 0.21, "initial-state_shift_in_r²SCAN_eV": 0.77, "of_which_the_change_from_the_perfect_film_eV": 0.26, "shift_with_the_hole_eV": {"r²SCAN": -0.07, "LAK": -0.12, "HSE06": -0.17}}], "other_atoms_within_4_Å": {"columns": "the atom (and its neighbours), its distance from the defect in Å, its initial-state shift in r²SCAN, and the change in that from the perfect film, in eV", "rows": ["O 117 (GaZn2, was Ga2Zn) 2.31 -0.30 0.33", "Ga 17 (4 O) 2.37 -0.20 0.56", "Zn 58 (4 O) 2.44 0.23 0.79", "Zn 45 (4 O) 2.52 0.59 0.65", "Zn 33 (3 O) 2.56 0.20 -0.28", "Zn 42 (4 O, was 3 O) 2.74 0.48 -0.34", "O 106 (GaZn2) 2.97 -0.37 -0.17", "O 91 (GaZn2) 3.13 -0.05 0.11", "O 132 (Zn4) 3.18 -0.33 -0.19", "O 73 (GaZn2) 3.43 -0.46 0.16", "O 98 (GaZn3) 3.46 0.90 0.60", "O 103 (GaZn2) 3.56 -0.10 -0.39", "Zn 38 (4 O) 3.62 -0.14 -0.04", "O 139 (GaZn3) 3.71 0.24 0.24", "O 122 (Zn3) 3.74 -0.50 0.18", "Ga 3 (4 O) 3.88 0.09 0.29", "O 125 (GaZn3) 3.95 0.60 0.21"]}, "initial-state_shifts_in_r²SCAN_of_the_cell's_83_O_other_than_a_hydroxyl's": {"mean_change_from_the_perfect_film_of_the_10_within_4_Å_eV": 0.11, "greatest_eV": {"here": 0.97, "at_the_same_sites_in_the_perfect_film": 0.89}, "number_over_+0.8_eV": {"here": 2, "at_the_same_sites_in_the_perfect_film": 1}}, "rough_addition_to_the_shifts_beside_the_defect_if_it_were_alone,_with_no_background_or_free_carriers,_as_a_point_charge_in_the_film's_calculated_static_permittivity_eV": -0.25, "mean_seconds_for_one_hole_on_16_vCPUs,_with_the_last_two_starting_from_r²SCAN's_orbitals": {"the start in PBEsol": 240, "r²SCAN": 264, "LAK": 286, "HSE06": 2786}, "run_times": ["r²SCAN ground state, with core levels and field gradients, in VASP, 2 runs (156 to 157 atoms): 522 to 645 s each on 16 vCPUs (AMD EPYC).", "single points with a core hole in r²SCAN, then LAK, then HSE06, in VASP, 2 runs (157 atoms): 3,438 to 3,721 s each on 16 vCPUs (AMD EPYC).", "LAK ground state, with core levels and field gradients, in VASP (157 atoms): 608 s on 16 vCPUs (AMD EPYC).", "HSE06 ground state, with core levels and field gradients, in VASP (157 atoms): 2,564 s on 16 vCPUs (Intel Xeon)."]}